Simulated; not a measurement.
{"formula": "Pd2PtZn2", "space_group": "Cmmm", "property": "optical response and colour of a metal", "method": {"name": "r²SCAN", "program": "dft", "known_error": "In our tests on 21 metals, its reflectance near 633 nm missed the measured one by 4 percentage points in the median, but by 19 to 28 in copper, TiN and AuAl₂, and in an earlier test by 38 in VN."}, "notes": ["The spectrum is that of independent particles, without local fields or spin–orbit coupling. The free electrons' damping isn't calculated, but taken as 0.1 eV. The transitions between bands are smeared by 0.1 eV, and their lifetimes, which would smooth peaks and dips, are left out.", "A reflectance is a flat surface's at normal incidence, and the colour is that of its mirror reflection in daylight. They and ε are means over polarisations. The film is free-standing and has that mean ε, and the sunlight is AM1.5G. The sphere is far smaller than the wavelength, and a value for a range is a mean over photon energy.", "The lowest plasmon is taken as the first energy at which ε₁ rises through zero with an ε₂ under 2, or under 5 if that zero is sharp."], "values": {"unscreened_plasma_energy_of_free_electrons_eV": 6.28, "least_unscreened_plasma_energy_over_polarisations_eV": 6.19, "polarisation_of_plasmon_and_onset": "none, as they are those of the mean ε", "lowest_plasmon_eV": null, "interband_onset_eV": null, "reflectance_percent": {"450 nm": 52, "550 nm": 57, "633 nm": 59, "650 nm": 59}, "permittivity_at_633_nm": {"ε1": -6.4, "ε2": 16}, "interband_ε2": {"0.5 eV": 24, "0.75 eV": 25, "1 eV": 25, "1.25 eV": 23, "1.5 eV": 20, "2 eV": 15, "3 eV": 9.3, "5 eV": 5.5}, "plasmonic_quality_−ε1/ε2_at_633_nm": 0.4, "colour_CIELAB": {"L*": 80, "a*": 0, "b*": 5, "C*": 5}, "sunlight_absorbed_by_an_opaque_piece_percent": 37, "daylight_through_a_10_nm_film_percent": 29, "width_of_hyperbolic_range_eV": 0.0, "absorption_of_a_small_sphere_in_water_um2_per_um3": {"400 to 700 nm": 21, "700 to 1350 nm": 5.9}, "mean_interband_ε2_from_800_to_2500_nm": 24}, "structure": {"cell": {"a": 2.888, "b": 17.576, "c": 2.893}, "sites": [["Pd", "4i", 0, 0.1841, 0], ["Pt", "2a", 0, 0, 0], ["Zn", "4j", 0, 0.4042, 0.5]], "relaxed_in": "r²SCAN", "starting_structure": "a calculated one from the Alexandria database"}, "ground_state": {"method": "r²SCAN", "program": "dft", "energy_above_hull_meV_per_atom": 90, "magnetic_order": "none"}, "notes_on_the_results": {"notes": ["The free electrons' plasma energy is 6.28 eV (6.4 along a, 6.2 along b and 6.2 along c). The mean ε₁ first rises through zero at 5.45 eV, but with an ε₂ of 5.0 that is too damped to count as a plasmon. The mean ε has no plasmon up to 24 eV.", "Up to 8 eV, the mean ε₂ of the transitions between bands has local peaks of 26 at 0.9 eV and 6.4 at 5.9 eV. It is already over 1 at 0.3 eV, the lowest energy that is looked at, so no onset is given.", "At 633 nm, by axis, ε is −3.9 + 16i along a, −14 + 18i along b and −1.8 + 15i along c. Depending on the polarisation, it reflects 55% along a, 70% along b and 51% along c, a contrast of 18 points by the unrounded values.", "The absorption of a small sphere of it in water has no strong, clear peak between 0.5 and 5 eV, but rises to 74 μm² per μm³ by 5 eV. The sphere's plasmon needs ε₁ near −3.5 and a small ε₂.", "From 4.77 eV to 6.01 eV, ε₁ is negative for one polarisation and positive for another, and that is the widest of several such stretches. But to count as hyperbolic it has to be larger in size than ε₂ in both, and no such range is 0.05 eV wide. Within that stretch it comes nearest at 5.53 eV, where ε is 0.75 + 5.9i along a, −1.4 + 4.5i along b and 1.5 + 4.4i along c."]}, "run_times": {"this_property": ["r²SCAN single point with independent-particle optics (5 atoms, 810 k-points, 80 bands, k·p interpolation between the k-points): 50 s on 4 vCPUs (AMD EPYC)."]}}